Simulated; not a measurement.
{"formula": "Ti3VMn2", "space_group": "P4/mmm", "property": "electric field gradients and quadrupole couplings", "method": {"name": "r²SCAN", "program": "dft", "known_error": "In our tests on 74 crystals, none a known magnet or with a U, 83 quadrupole couplings lay typically 10% from the measured ones, but small ones can be far off, and in four salts with nearly degenerate d orbitals Fe's Mössbauer splittings were mostly 1.6 to 3 times too large."}, "notes": ["The gradients are for atoms at rest. Vzz is the tensor's principal value of largest size. A coupling is the size of eQVzz/h, for the isotope's tabulated quadrupole moment Q (Stone, IAEA, INDC(NDS)-0833, 2021). A site's number counts its element's sites in the structure's order.", "The remaining notes are on the crystal's structure and ground state.", "r²SCAN can give a metal moments that are too large, or that the real one lacks, and can choose the wrong order."], "caution": "Some of these results are doubtful; see the notes after them.", "structure": {"cell": {"a": 3.127, "c": 9.258}, "sites": [["Ti", "1a", 0, 0, 0], ["Ti", "2g", 0, 0, 0.3262], ["V", "1d", 0.5, 0.5, 0.5], ["Mn", "2h", 0.5, 0.5, 0.1591]], "relaxed_in": "r²SCAN", "starting_structure": "a calculated one from the Alexandria database"}, "values": {"sites": {"Ti1": {"Vzz_1e21_V_per_m2": 1.15, "asymmetry": 0.17, "isotope": "49Ti", "quadrupole_coupling_size_MHz": 6.87, "highest_NQR_line_MHz": 1.47}, "Ti2": {"Vzz_1e21_V_per_m2": -0.44, "asymmetry": 0.98, "isotope": "49Ti", "quadrupole_coupling_size_MHz": 2.63, "highest_NQR_line_MHz": 0.505}, "V": {"Vzz_1e21_V_per_m2": 2.73, "asymmetry": 0.31, "isotope": "51V", "quadrupole_coupling_size_MHz": 3.44, "highest_NQR_line_MHz": 0.729}, "Mn": {"Vzz_1e21_V_per_m2": -1.58, "asymmetry": 0.07, "isotope": "55Mn", "quadrupole_coupling_size_MHz": 12.6, "highest_NQR_line_MHz": 3.79}}}, "ground_state": {"method": "r²SCAN", "program": "dft", "energy_above_hull_meV_per_atom": 62, "magnetic_order": "ferrimagnetic"}, "notes_on_the_results": {"notes": ["By Löwdin's projections, V's d orbitals hold 3.90 electrons, and dxy + dx²−y² − (dxz + dyz)/2 − dz² is +0.05, with z along the axis of Vzz. These counts move charge from anions to cations, so they compare only between sites with like neighbours, and to about 0.03 electron. A positive imbalance makes Vzz more positive, but uneven p orbitals, which aren't counted, often outweigh it.", "At Ti1, Ti2 and Mn, a coarser mesh of k-points may change the gradient by up to a quarter, or by 0.04 × 10²¹ V/m² where it is small.", "The gradients are those of the magnetic state, whose order, uneven filling of the orbitals or slight distortion can give a site a gradient or an asymmetry that the structure's symmetry forbids. Where it makes a site's atoms differ, the largest is given. Vzz runs from ±1.45 to 2.73 at V and from −1.58 to +1.37 at Mn. An NQR line leaves out the hyperfine field of that order, which would split it.", "Where the asymmetry is near 1, Vzz's sign and axis say little.", "The remaining notes are on the crystal's structure and ground state.", "In its magnetic order, a distortion strains the crystal by up to 1.5% and shifts atoms by up to 0.04 Å, which is averaged out in the structure that is given."]}, "run_times": {"this_property": ["r²SCAN single point with electric field gradients, 2 runs (12 atoms, spin-polarised): 1.9 min (480 k-points) and 5.3 min (1,080 k-points) on 4 vCPUs (Intel Xeon).", "r²SCAN single point (12 atoms, 480 k-points, spin-polarised): 4.4 min on 4 vCPUs (Intel Xeon).", "Together these used 46 vCPU-minutes."]}}